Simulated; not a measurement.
{"material": "amorphous SiO₂/largely crystalline HfO₂ with an oxide layer of 50% Ti and 50% U", "family": "dipole layers between amorphous silica and largely crystalline hafnia", "design": {"dopant": "U", "codopant": "Ti", "share": 50}, "added_cations_1e14_per_cm2": {"Ti": 3.63, "U": 3.63}, "method": "Learned potentials made this structure. NEP89 quenched the two films, and PET-MAD relaxed them, and then, with every mass set to 25 u, melted the middle of the stack at 5000 K, held it at 3200 K for 4.5 ps, cooled it to 1400 K in 9 ps and then to 100 K, and relaxed it. r²SCAN at 500 eV (PAW, Γ point, dipole correction) then relaxed it for up to 12 steps, towards 0.12 eV/Å. Atoms tagged 0 stayed where the potentials put them, and those tagged 2 moved as one body. The undoped stacks' and crystalline oxides' values were calculated beforehand in the DFT code, with the same PAW files. A threshold shift is the vacuum step of a blank, which is the same stack with a layer of HfO₂, less this stack's.", "check_against_measurements": "This method missed its check: for six elements, differences between mean shifts were 0.32 V off, where 0.25 was allowed and predicting no change gives 0.44. That supports a large change's direction, and not its size. The other quantities are unchecked. Measured with Ti alone, in other stacks: about +0.25 V for 1 nm of its oxide (Maeng et al., Applied Physics Letters 96, 082905, 2010). No measured shift was compared for U.", "limits": "There is no silicon channel, gate metal or fixed charge, and the layer was put at the interface by hand. The potentials have no explicit long-range electrostatics. PET-MAD's energies favour large dipoles more than r²SCAN's do, so it probably exaggerates differences between layers. The slab's free faces can set its gap. The melt's height is fixed by an assumed volume for each oxide, which the added thickness mostly repeats.", "note": "This is one small glass. Its step scatters from glass to glass by 0.6 to 1.2 V, depending on the layer, so only the mean of many is a prediction. A state's shares are as the DFT code divides it among the atoms, and another division would give other shares.", "zero_of_the_shifts": "The blank only adds HfO₂ to HfO₂, which should shift nothing, yet its vacuum step lies 0.26 ± 0.05 V from that of the stack with no layer, for an unknown cause. So the zero of these shifts is unsure by about that much, and those from the blank were mostly more negative than the measured ones. This layer's mean shift is negative from the blank and positive from the stack with no layer, so the calculation doesn't show which way it moves a threshold.", "threshold_shift_of_all_cells_V": {"mean": -0.193, "standard_error": 0.068, "cells": 116, "mean_from_the_stack_with_no_layer": 0.072}, "r2SCAN": {"vacuum_step_hafnia_less_silica_eV": -1.205, "slab_gap_eV": 1.432, "highest_filled_state_shares": {"Si": 0.04, "O": 0.94, "Hf": 0.01, "Ti": 0.01, "U": 0.0}, "lowest_empty_state_shares": {"Si": 0.0, "O": 0.08, "Hf": 0.0, "Ti": 0.0, "U": 0.91}, "threshold_shift_V": -0.062, "largest_force_left_eV_per_angstrom": 0.112, "dopants": {"Ti": {"effective_coordination_number": 4.41, "oxygen_bond_angstrom": 1.887, "share_of_its_oxygens_on_Si": 0.27, "share_of_its_oxygens_on_Hf": 0.53}, "U": {"effective_coordination_number": 3.63, "oxygen_bond_angstrom": 1.952, "share_of_its_oxygens_on_Si": 0.07, "share_of_its_oxygens_on_Hf": 0.67}}, "Si_O_Si_bridges": 42, "oxygens_on_one_Si": 12, "O_O_bonds": 0}, "structure_from_the_learned_potentials": {"cell_angstrom": [10.5, 10.5, 30.0], "elements": "Si O Si O O O O O O Si O O Si O O O Si O O O Si O O O Si O O O O O Si O Si Si Si Si Si Si O O O O O Si Si O O O Si O O Si O Si Si O O Si O Si O O O O Si O O O O O Si O O O O Hf O O O O Hf O O Hf O Hf Hf O O O O O Hf O Hf O Hf O Hf Hf Hf O Hf O Hf O Hf O Hf O O Hf O O Hf O Hf O O O O O O Hf Hf Hf Hf O O O O Hf O O O O O O O O O Hf O O Ti O O O O O O O O Ti O U O O U O Ti O Ti O U O O U O O O O", "tags": "1101011001111011100000001111101011110001110010010010100110011011100100011222211212221212111121121112121222112221121122111211122112222222111122121111111111111111111111111111", "positions_angstrom": [[8.87, 5.571, 11.348], [7.833, 5.904, 10.117], [9.562, 9.841, 6.583], [0.938, 8.07, 9.419], [8.583, 8.67, 5.975], [8.333, 6.255, 12.745], [1.555, 3.279, 13.434], [3.155, 3.699, 8.139], [9.185, 4.072, 5.879], [4.359, 7.254, 10.664], [3.229, 1.448, 14.288], [4.024, 7.084, 12.193], [7.467, 7.48, 9.771], [2.905, 9.26, 7.871], [3.455, 8.564, 10.235], [5.07, 1.69, 12.358], [2.221, 9.082, 9.348], [1.441, 1.63, 7.574], [7.373, 2.01, 6.058], [2.531, 6.176, 7.588], [7.741, 3.559, 6.51], [5.068, 5.57, 7.868], [2.299, 7.861, 5.648], [6.284, 1.317, 8.33], [2.704, 4.45, 13.481], [1.524, 2.75, 9.873], [9.369, 9.411, 18.984], [6.908, 5.411, 14.744], [9.246, 7.034, 15.456], [8.574, 0.166, 7.6], [4.929, 9.003, 15.017], [7.752, 3.458, 8.165], [4.828, 1.43, 13.948], [6.785, 2.587, 9.221], [5.124, 3.22, 11.735], [8.944, 2.33, 11.394], [7.122, 0.737, 7.073], [2.515, 6.272, 5.971], [0.587, 4.054, 7.594], [3.807, 3.996, 12.292], [6.421, 3.917, 12.439], [3.74, 5.908, 9.9], [2.121, 0.061, 5.67], [1.067, 1.28, 6.005], [10.432, 7.798, 10.675], [4.037, 5.784, 5.494], [10.129, 0.573, 5.671], [1.641, 0.03, 9.774], [3.575, 5.255, 8.423], [0.416, 9.106, 7.095], [5.511, 3.175, 10.119], [7.108, 8.424, 6.674], [3.641, 8.761, 14.133], [5.492, 5.781, 6.308], [1.964, 9.177, 6.545], [7.493, 2.813, 17.401], [8.45, 1.792, 12.833], [1.657, 3.068, 8.31], [7.347, 8.009, 8.234], [1.285, 1.328, 10.629], [8.83, 8.254, 10.39], [6.373, 9.893, 6.515], [5.947, 7.624, 10.372], [10.225, 1.439, 11.028], [1.862, 1.701, 13.432], [0.985, 2.749, 5.296], [1.237, 5.369, 5.423], [7.832, 2.04, 10.299], [6.233, 7.219, 6.042], [6.572, 4.59, 5.982], [0.334, 4.105, 5.993], [10.297, 6.18, 10.905], [5.948, 1.536, 19.062], [2.329, 8.176, 22.883], [0.566, 3.242, 24.698], [4.078, 7.062, 23.17], [5.824, 5.656, 22.684], [5.76, 4.126, 19.383], [9.298, 4.15, 19.064], [7.582, 0.435, 24.635], [5.65, 0.19, 20.493], [4.074, 3.246, 24.697], [0.572, 0.433, 24.641], [4.072, 1.811, 23.172], [7.141, 0.364, 16.912], [0.578, 7.059, 23.177], [9.391, 5.491, 20.613], [7.57, 3.245, 24.694], [2.005, 1.51, 18.936], [2.219, 1.223, 11.928], [2.229, 4.395, 18.875], [0.514, 0.913, 13.853], [9.32, 4.395, 24.272], [3.306, 4.48, 14.988], [3.088, 4.691, 16.955], [2.316, 0.399, 22.687], [9.364, 0.23, 20.575], [2.281, 7.422, 19.213], [7.437, 3.027, 19.539], [2.32, 4.394, 24.272], [2.372, 0.425, 20.509], [5.822, 2.927, 22.877], [2.289, 7.736, 13.082], [4.07, 5.686, 24.638], [0.568, 1.809, 23.17], [4.084, 8.494, 24.698], [5.961, 5.628, 20.564], [0.76, 9.592, 20.444], [5.823, 4.396, 24.266], [7.578, 8.495, 24.696], [5.828, 8.179, 22.875], [4.227, 8.099, 18.378], [0.537, 6.913, 21.018], [9.321, 5.655, 22.691], [2.192, 5.756, 20.473], [9.865, 10.454, 15.981], [9.331, 9.647, 24.268], [9.332, 8.177, 22.883], [0.497, 1.625, 21.036], [9.27, 1.582, 19.079], [0.057, 2.941, 17.224], [0.583, 8.492, 24.704], [9.293, 4.266, 14.997], [0.664, 2.935, 19.286], [9.158, 1.551, 17.021], [7.573, 1.811, 23.166], [5.831, 9.644, 24.267], [4.359, 2.858, 17.106], [7.531, 9.574, 20.707], [5.825, 0.402, 22.684], [7.569, 5.687, 24.644], [7.578, 7.062, 23.171], [4.075, 0.435, 24.64], [2.319, 2.923, 22.887], [9.326, 0.402, 22.68], [2.314, 5.651, 22.688], [7.674, 6.898, 20.931], [0.652, 8.366, 17.402], [4.062, 6.337, 21.024], [9.626, 6.77, 18.939], [0.572, 5.684, 24.649], [2.329, 9.644, 24.272], [4.088, 1.436, 21.106], [9.32, 2.929, 22.878], [0.522, 8.152, 19.215], [0.75, 8.412, 11.923], [6.258, 8.11, 14.608], [8.43, 1.831, 15.15], [7.579, 1.592, 21.045], [5.872, 9.461, 18.818], [4.54, 9.003, 16.607], [1.926, 5.823, 13.235], [5.734, 2.522, 14.774], [9.277, 0.508, 14.158], [3.794, 9.578, 19.978], [7.647, 3.832, 14.071], [7.932, 5.408, 17.223], [7.718, 8.14, 17.205], [7.606, 8.278, 19.013], [8.761, 9.16, 13.988], [10.346, 8.598, 15.781], [0.635, 4.373, 20.807], [7.919, 7.479, 14.204], [5.8, 6.994, 19.059], [9.68, 5.293, 16.975], [3.879, 6.339, 17.355], [7.675, 4.404, 21.001], [5.758, 1.586, 16.95], [1.11, 8.347, 14.685], [5.392, 0.087, 14.684], [1.03, 5.401, 16.658], [9.084, 3.962, 11.622]]}, "structure_after_r2SCAN": {"cell_angstrom": [10.5, 10.5, 30.0], "elements": "Si O Si O O O O O O Si O O Si O O O Si O O O Si O O O Si O O O O O Si O Si Si Si Si Si Si O O O O O Si Si O O O Si O O Si O Si Si O O Si O Si O O O O Si O O O O O Si O O O O Hf O O O O Hf O O Hf O Hf Hf O O O O O Hf O Hf O Hf O Hf Hf Hf O Hf O Hf O Hf O Hf O O Hf O O Hf O Hf O O O O O O Hf Hf Hf Hf O O O O Hf O O O O O O O O O Hf O O Ti O O O O O O O O Ti O U O O U O Ti O Ti O U O O U O O O O", "tags": "1101011001111011100000001111101011110001110010010010100110011011100100011222211212221212111121121112121222112221121122111211122112222222111122121111111111111111111111111111", "positions_angstrom": [[8.945, 5.495, 11.335], [7.898, 5.84, 10.112], [9.562, 9.841, 6.583], [1.007, 8.052, 9.438], [8.583, 8.67, 5.975], [8.452, 6.182, 12.744], [1.683, 3.163, 13.589], [3.155, 3.699, 8.139], [9.185, 4.072, 5.879], [4.414, 7.22, 10.645], [3.367, 1.282, 14.306], [4.077, 7.048, 12.174], [7.527, 7.425, 9.759], [2.905, 9.26, 7.871], [3.553, 8.547, 10.2], [5.22, 1.57, 12.422], [2.285, 9.067, 9.362], [1.441, 1.63, 7.574], [7.373, 2.01, 6.058], [2.531, 6.176, 7.588], [7.741, 3.559, 6.51], [5.068, 5.57, 7.868], [2.299, 7.861, 5.648], [6.284, 1.317, 8.33], [2.85, 4.318, 13.606], [1.537, 2.744, 9.874], [9.54, 9.165, 19.096], [7.135, 5.242, 14.771], [9.384, 6.84, 15.489], [8.574, 0.166, 7.6], [5.053, 8.814, 15.105], [7.752, 3.458, 8.165], [4.971, 1.258, 14.001], [6.836, 2.554, 9.239], [5.24, 3.109, 11.819], [9.016, 2.243, 11.401], [7.122, 0.737, 7.073], [2.515, 6.272, 5.971], [0.587, 4.054, 7.594], [3.932, 3.877, 12.402], [6.547, 3.787, 12.53], [3.75, 5.884, 9.905], [2.121, 0.061, 5.67], [1.067, 1.28, 6.005], [10.511, 7.714, 10.682], [4.037, 5.784, 5.494], [10.129, 0.573, 5.671], [1.736, 0.018, 9.804], [3.575, 5.255, 8.423], [0.416, 9.106, 7.095], [5.599, 3.117, 10.2], [7.108, 8.424, 6.674], [3.744, 8.542, 14.265], [5.492, 5.781, 6.308], [1.964, 9.177, 6.545], [7.62, 2.577, 17.47], [8.562, 1.691, 12.859], [1.657, 3.068, 8.31], [7.347, 8.009, 8.234], [1.368, 1.319, 10.639], [8.905, 8.173, 10.38], [6.373, 9.893, 6.515], [6.011, 7.548, 10.373], [10.308, 1.367, 11.049], [1.998, 1.593, 13.469], [0.985, 2.749, 5.296], [1.237, 5.369, 5.423], [7.917, 1.978, 10.281], [6.233, 7.219, 6.042], [6.572, 4.59, 5.982], [0.334, 4.105, 5.993], [10.374, 6.087, 10.865], [6.119, 1.3, 19.132], [2.514, 7.912, 22.977], [0.751, 2.979, 24.792], [4.262, 6.798, 23.264], [6.008, 5.392, 22.778], [5.943, 3.896, 19.466], [9.456, 3.916, 19.137], [7.767, 0.172, 24.729], [5.839, -0.05, 20.583], [4.258, 2.983, 24.791], [0.757, 0.17, 24.735], [4.256, 1.548, 23.266], [7.303, 0.157, 16.9], [0.762, 6.796, 23.271], [9.574, 5.229, 20.704], [7.754, 2.982, 24.788], [2.186, 1.275, 19.02], [2.328, 1.251, 11.925], [2.401, 4.165, 18.953], [0.666, 0.746, 13.844], [9.505, 4.131, 24.366], [3.496, 4.313, 15.091], [3.286, 4.474, 17.06], [2.501, 0.135, 22.781], [9.549, -0.006, 20.659], [2.462, 7.186, 19.283], [7.612, 2.792, 19.627], [2.504, 4.13, 24.366], [2.56, 0.188, 20.604], [6.006, 2.663, 22.971], [2.383, 7.6, 13.142], [4.255, 5.422, 24.732], [0.752, 1.545, 23.264], [4.269, 8.231, 24.792], [6.132, 5.377, 20.663], [0.96, 9.354, 20.498], [6.008, 4.132, 24.36], [7.762, 8.231, 24.79], [6.013, 7.915, 22.969], [4.42, 7.876, 18.468], [0.717, 6.665, 21.097], [9.506, 5.391, 22.785], [2.372, 5.52, 20.554], [10.035, 10.306, 16.025], [9.516, 9.384, 24.361], [9.516, 7.913, 22.977], [0.675, 1.376, 21.117], [9.451, 1.336, 19.139], [0.211, 2.748, 17.279], [0.767, 8.228, 24.798], [9.464, 4.127, 15.03], [0.845, 2.69, 19.365], [9.314, 1.364, 17.09], [7.758, 1.547, 23.26], [6.015, 9.38, 24.361], [4.525, 2.625, 17.2], [7.712, 9.333, 20.81], [6.01, 0.139, 22.778], [7.754, 5.424, 24.738], [7.762, 6.798, 23.265], [4.259, 0.172, 24.734], [2.504, 2.659, 22.98], [9.511, 0.138, 22.774], [2.499, 5.387, 22.782], [7.856, 6.639, 21.01], [0.746, 8.094, 17.457], [4.238, 6.088, 21.105], [9.802, 6.515, 19.028], [0.756, 5.42, 24.742], [2.514, 9.381, 24.366], [4.279, 1.189, 21.19], [9.505, 2.666, 22.972], [0.699, 7.906, 19.287], [0.831, 8.27, 11.962], [6.378, 7.919, 14.699], [8.632, 1.69, 15.184], [7.758, 1.339, 21.117], [6.079, 9.229, 18.896], [4.707, 8.84, 16.708], [2.074, 5.698, 13.372], [5.904, 2.313, 14.866], [9.436, 0.348, 14.199], [3.982, 9.345, 20.06], [7.833, 3.642, 14.111], [8.136, 5.156, 17.246], [7.93, 7.95, 17.313], [7.788, 8.008, 19.134], [8.872, 9.01, 14.089], [10.439, 8.426, 15.848], [0.816, 4.118, 20.888], [8.047, 7.3, 14.265], [5.986, 6.764, 19.162], [9.883, 5.1, 17.04], [4.093, 6.108, 17.456], [7.857, 4.145, 21.098], [5.907, 1.348, 17.024], [1.195, 8.235, 14.734], [5.5, -0.106, 14.728], [1.227, 5.215, 16.755], [9.148, 3.878, 11.645]]}, "run_times": ["melt and quench of 2 cells with the learned potential PET-MAD, 64 runs (172 atoms): 2,239 to 7,518 s each on 4 vCPUs (AMD EPYC, Intel Xeon).", "r²SCAN relaxation, 127 runs (172 atoms): 419 to 7,161 s each on 16 vCPUs (AMD EPYC, Intel Xeon).", "HSE06 single point, 3 runs (172 atoms): 728 to 854 s each on 16 vCPUs (AMD EPYC)."]}